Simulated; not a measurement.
{"formula": "Rb2Zn2SnTe4", "space_group": "C2/m", "property": "relaxed structure and formation energy", "method": {"name": "r²SCAN+rVV10", "program": "dft"}, "notes": ["A learned potential took the relaxation's first steps, and DFT finished it. No distortion of lower symmetry was looked for, except any that an order of spins or orbitals brings, so the crystal may be unstable against one.", "The values with spin–orbit coupling rest on a further run, with no atom moved. All the others leave it out.", "The hull is built from a list of measured and predicted phases of these elements, in the same method. Most of those were relaxed by a learned potential and then loosely by DFT, which in a few left the potential's cell as it was.", "A label such as Te1 counts that element's sites, in the structure's order.", "The formation energy is relative to bcc Rb, hcp Zn, grey Sn and trigonal Te.", "Our list of phases has no other structure of this formula, so none was compared.", "Without spin–orbit coupling, a narrow gap in r²SCAN+rVV10 of a compound of Sb, Te, Hg or Tl can be too wide as well as too narrow."], "caution": "Some of these results are doubtful; see the notes after them.", "structure": {"cell": {"a": 16.76, "b": 4.458, "c": 8.583, "beta": 109.8}, "sites": [["Rb", "4i", 0.1297, 0, 0.5477], ["Zn", "4i", 0.3287, 0, 0.0254], ["Sn", "2a", 0, 0, 0], ["Te", "4i", 0.2037, 0, 0.1695], ["Te", "4i", 0.4789, 0, 0.2452]], "relaxed_in": "r²SCAN+rVV10", "before_relaxation": {"source": "a calculated one from the Alexandria database", "space_group": "C2/m", "cell": {"a": 17.041, "b": 4.533, "c": 8.738, "beta": 109.64}, "sites": [["Rb", "4i", 0.1292, 0, 0.5493], ["Zn", "4i", 0.3293, 0, 0.0262], ["Sn", "2a", 0, 0, 0], ["Te", "4i", 0.2031, 0, 0.1664], ["Te", "4i", 0.4788, 0, 0.2436]]}}, "values": {"formation_energy_eV_per_atom": -0.741, "energy_above_hull_meV_per_atom": 20, "cohesive_energy_eV_per_atom": 2.8, "band_gap_eV": 0.61, "gap_is_direct": false, "least_direct_gap_eV": 1.01, "density_g_per_cm3": 5.12, "volume_Å3_per_atom": 33.52, "magnetic_order": "none", "formation_energy_with_spin_orbit_eV_per_atom": -0.732, "band_gap_with_spin_orbit_eV": 0.59, "least_direct_gap_with_spin_orbit_eV": 0.98, "dimensions_of_bonding": 3, "is_polar": false, "nearest_neighbours_Å": {"Zn–Te": 2.58, "Sn–Te": 3.17, "Rb–Te": 3.69}, "neighbours": {"Rb": "7 Te (4 at 3.69, 2 at 3.75 and 1 at 3.85 Å)", "Zn": "4 Te (1 at 2.58, 2 at 2.73 and 1 at 2.77 Å) [ZnTe₄ tetrahedron, angles 104 to 113°]", "Sn": "6 Te (4 at 3.17 and 2 at 3.23 Å) [SnTe₆ octahedron]", "Te1": "3 Zn (2 at 2.73 and 1 at 2.77 Å), 1 Sn at 3.23 Å and 3 Rb (2 at 3.75 and 1 at 3.85 Å)", "Te2": "1 Zn at 2.58 Å, 2 Sn at 3.17 Å and 4 Rb at 3.69 Å"}, "shortest_distances_of_other_pairs_Å": {"Zn–Zn": 3.37, "Zn–Sn": 3.7}, "lowest_mixture_of_other_formulas": [{"formula": "Rb3SnTe3", "space_group": "C2/c", "share_of_atoms": 0.518, "formation_energy_eV_per_atom": -1.012, "structure_is_by_analogy": true}, {"formula": "ZnTe", "space_group": "F-43m", "share_of_atoms": 0.444, "formation_energy_eV_per_atom": -0.534, "structure_is_from": "the Materials Project"}, {"formula": "Sn", "share_of_atoms": 0.037}], "energy_above_that_mixture_meV_per_atom": 20}, "notes_on_the_results": {"notes": ["With a gap as narrow as this crystal's, r²SCAN+rVV10 can put the wrong valley lowest, as it does in Ge.", "Through its 4 Te, Zn shares edges with 2 Zn and 2 Sn, and corners with 2 Zn (Zn–Te–Zn 110°) and 1 Sn. Through its 6 Te, Sn shares edges with 4 Zn and 2 Sn, and corners with 2 Zn. That count leaves out Rb.", "No moments survive from a start with parallel spins.", "The band gap is indirect, from a point near k = (0.63, 0.19, −0.52) to Γ. The least direct gap lies at a point near k = (0, 0.12, 0.5). Here k is in the reciprocal axes of the conventional cell."], "on_the_method": {"known_error": "On compounds with a large volume per atom in our tests, it missed measured formation enthalpies by 0.06 eV per atom and volumes by 1.7% on average. Its competing phases and elements may have used any of our builds. Put on one zero, their energies agreed within 0.13 meV per atom in nine of ten, but about one magnetic run in fifty ended in another state."}}, "run_times": {"relaxation_and_ground_state": ["The learned potential PET-MAD, first guess at the structure, which DFT may not use (9 atoms): 8 s on 4 vCPUs (AMD EPYC).", "r²SCAN+rVV10 single point, 2 runs (9 atoms): 16 s (48 k-points) and 22 s (36 k-points, spin-polarised) on 4 vCPUs (Intel Xeon).", "r²SCAN+rVV10 single point, 2 runs (9 atoms): 9 s (144 k-points) and 14 s (192 k-points) on 16 vCPUs (Intel Xeon).", "r²SCAN+rVV10 relaxation (9 atoms, 80 k-points, 5 steps): 16 s on 16 vCPUs (Intel Xeon).", "r²SCAN+rVV10 single point with band energies, 3 runs (9 atoms, 80 k-points): from 10 s (bands at 30 k-points) to 16 s (bands at 142 k-points) on 16 vCPUs, summing to 38 s.", "r²SCAN+rVV10+SOC single point with band energies (9 atoms, 48 k-points, bands at 13 k-points): 12 s on 16 vCPUs (Intel Xeon).", "Together these used 27 vCPU-minutes."]}}